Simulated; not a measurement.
{"formula": "SeS", "space_group": "Fddd", "property": "Bader charges", "method": {"name": "r²SCAN+rVV10, with Bader's analysis of the density", "program": "our DFT code", "known_error": "In our tests on over 100 crystals, our DFT code's and VASP's mean charges of an element differed by 0.01 e in the median, and by about 0.3 e at most, in perchlorates, where our DFT code's match a calculation with all the electrons."}, "notes": ["A Bader charge is not an oxidation state: in a salt it's usually smaller, and in an alloy it also counts how the atoms share the space.", "Our own script averages the atoms' charges, and gives any maximum of the density on a bond between two like atoms of a non-metal or metalloid to those atoms.", "The remaining notes are on the crystal's structure and ground state.", "The gap in r²SCAN+rVV10 is typically 20 to 30% too narrow, by our tests."], "structure": {"origin_choice": 2, "cell": {"a": 5.032, "b": 11.801, "c": 19.114}, "sites": [["Se", "16g", 0.125, 0.125, 0.3066], ["S", "16f", 0.125, 0.2699, 0.125]], "relaxed_in": "r²SCAN+rVV10", "starting_structure": "a calculated one from the Alexandria database"}, "values": {"mean_charges_e": {"Se": 0.24, "S": -0.24}, "mean_basin_volumes_Å3": {"Se": 32.6, "S": 29.5}}, "ground_state": {"method": "r²SCAN+rVV10", "program": "our DFT code", "energy_above_hull_meV_per_atom": 134, "magnetic_order": "none"}, "notes_on_the_results": {"notes": ["The basins leave out 13% of the cell, where the density is under 0.001 electrons per bohr³.", "The remaining notes are on the crystal's structure and ground state.", "Another structure of this formula, one built by analogy with a form of TeSe, in space group P1, lies 92 meV per atom below the crystal."]}, "run_times": {"this_property": ["Our DFT code, r²SCAN+rVV10 single point with Bader charges (8 atoms, 160 k-points): 29 s on 4 vCPUs (AMD EPYC)."]}}